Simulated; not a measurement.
{"formula": "Cu2MnSnTe3S", "space_group": "Cm", "property": "effective masses", "method": {"name": "r²SCAN+rVV10 without spin–orbit coupling or phonons, as the bare bands' conductivity masses, averaged over each edge's carriers at 300 K", "program": "The DFT code and BoltzTraP2 26.3.1", "known_error": "We have no test on magnets, whose masses depend strongly on the functional."}, "notes": ["A carrier's mass is the harmonic mean over directions.", "The distance to the next band is the least at one k-point, among the states within 0.1 eV of the edge.", "The masses are averaged over magnetic domains.", "Spin–orbit coupling on its heavy atoms can change the masses markedly.", "The moments are held in their order, which a real crystal may have lost at 300 K. Another order, even of nearly the same energy, can halve or double a heavy mass.", "The remaining notes are on the crystal's structure and ground state.", "Without a U, the gap in r²SCAN+rVV10 of a compound with moments on an open d shell can be several times too narrow.", "r²SCAN+rVV10 can choose the wrong magnetic order, or give one to a crystal that really has none."], "caution": "Some of these results are doubtful; see the notes after them.", "values": {"electron_mass_mₑ": 0.22, "electron_masses_by_direction_mₑ": {"along b": 0.18, "along c": 0.18, "normal to the bc plane": 0.4}, "electron_density_of_states_mass_mₑ": 0.2, "effective_density_of_conduction_states_at_300_K_per_cm3": 2.3e+18, "distance_to_the_next_conduction_band_of_its_spin_eV": 0.82, "hole_mass_mₑ": 0.69, "hole_masses_by_direction_mₑ": {"at 13° from c": 0.3, "at 13° from the normal to the bc plane": 1.8, "along b": 2.0}, "hole_density_of_states_mass_mₑ": 1.3, "effective_density_of_valence_states_at_300_K_per_cm3": 3.8e+19, "distance_to_the_next_valence_band_of_its_spin_eV": 0.02}, "structure": {"cell": {"a": 8.443, "b": 8.444, "c": 7.249, "beta": 125.16}, "sites": [["Cu", "4b", 0, 0.2249, 0], ["Mn", "2a", 0.4517, 0, 0.4487], ["Sn", "2a", 0.0016, 0, 0.4728], ["Te", "2a", 0.5978, 0, 0.1971], ["Te", "4b", 0.1274, 0.261, 0.7554], ["S", "2a", 0.1046, 0, 0.2105]], "relaxed_in": "r²SCAN+rVV10", "starting_structure": "a calculated one from the Open Quantum Materials Database"}, "ground_state": {"method": "r²SCAN+rVV10", "program": "dft", "energy_above_hull_meV_per_atom": 84, "magnetic_order": "antiferromagnetic"}, "notes_on_the_results": {"notes": ["The gap of these bands, 0.33 eV, is well under HSE06's, 0.87, but HSE06 can overstate the gaps of such compounds, so either may be the nearer.", "The real crystal may be a metal, without these band edges.", "The magnetic cell is twice as large as the crystal's primitive cell. That folds the bands, so the next band can be the same one, brought from another wavevector."]}, "run_times": {"this_property": ["r²SCAN+rVV10 single point with band energies, 6 runs (16 atoms, 210 k-points, spin-polarised): from 96 s (bands at 1 k-point) to 5.0 min (bands at 320 k-points) on 16 vCPUs (AMD EPYC), summing to 22 min.", "BoltzTraP2, band interpolation and Boltzmann transport (16 atoms, 8 bands, 594 irreducible k-points): 8 s on 4 vCPUs (AMD EPYC).", "Together these used 5.8 vCPU-hours."]}}